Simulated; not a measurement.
{"material": "amorphous As₁₇Te₈₃", "nominal_atomic_percent": {"As": 17.0, "Te": 83.0}, "how_its_cells_were_made": "A learned potential (a NEP) cooled 6 melts of about 100 atoms (starting temperature 1200 K) at 0.7 to 2.1 K/ps, under 0.3 GPa, and another, PET-MAD, annealed them. VASP, in r²SCAN+rVV10 without spin, then relaxed each glass's atoms and volume at 0 K. The melts were cooled under a load, which was chosen to bring six trial glasses near their measured densities. So fast a quench leaves more disorder than a real glass has, and the composition may really crystallise or unmix.", "cells": 6, "density": {"method": "The volume that VASP's r²SCAN+rVV10 gave after the learned potential's quench.", "known_error": "It was about 4% under the measured density in 32 chalcogenide glasses and films.", "g_per_cm3": 5.57}, "thermal_conductivity": {"method": "Calculated by the harmonic theory of Allen and Feldman, in r²SCAN+rVV10 without spin, by our plane-wave PAW DFT code. That relaxed each cell's atoms again at its volume, to 0.003 eV/Å, and found its force constants by perturbation theory, at 300 eV and Γ. They were interpolated to 4×4×4 wavevectors. The long-ranged forces of the Born charges are left out in every cell, and the levels there are smeared by 0.05 eV. A mode's diffusivity sums its couplings to the others by the heat flux, and we gave that sum's delta function a Gaussian's standard deviation of 0.25 to 0.27 meV, which is four spacings of the lower half of the modes. The modes have Bose–Einstein statistics, and the structure is frozen at every temperature. Anharmonicity, the long free paths of sound waves, any electrons' heat and a film's interfaces are left out.", "known_error": "It usually reads low, and it failed its check on changes. For about 35 chalcogenide glasses and films at room temperature, it gave a median of about 0.75 of the measured value, and 0.6 to 1.15 for eight in ten. Most bulk selenides read about 0.7, as did Ge₂Sb₂Te₅, the best-measured film, while one laboratory's films and two Te-rich glasses mostly read high. It followed the changes among bulk Ge–Ga–Se glasses, but among like tellurides it did worse than assuming none. Other temperatures are unchecked, and many such glasses soften or crystallise below 600 K.", "numerical_tests": "In tests on about ten chalcogenide cells, another k-point moved the value at 300 K by up to 4%, and the recommended 500 eV by about 1% at most. Leaving out the Born charges' forces lowered it by 2 to 6%. VASP's force constants, with our own sum, gave 7% more in one cell. Twice the atoms moved GeSe₂'s by −1 ± 3%.", "cautions": ["Some of these results are doubtful; see the notes after them."], "at_300_k_w_per_m_k": 0.132, "its_standard_error_over_the_cells": 0.003, "by_cell_at_300_k_w_per_m_k": {"1": 0.134, "2": 0.134, "3": 0.141, "4": 0.126, "5": 0.134, "6": 0.121}, "thermal_diffusivity_at_300_k_mm2_per_s": 0.115, "by_temperature_w_per_m_k": {"100 K": 0.125, "150 K": 0.129, "200 K": 0.131, "250 K": 0.131, "300 K": 0.132, "400 K": 0.132, "500 K": 0.132, "600 K": 0.132}, "notes_on_the_results": {"cautions": ["In cells 3 and 5, some interpolated modes away from Γ are imaginary, and are left out.", "Cell 5: Its response to a field was very uneven, or off by over 10% by the program's estimate, so it was run again without the field."]}}, "minimum_thermal_conductivity": {"method": "Cahill and Pohl's formula, for comparison, with the speeds of sound from Voigt's averages of VASP's r²SCAN+rVV10 elastic constants. For those a learned potential proposed how the ions follow a strain.", "known_error": "It reads high. For about 35 chalcogenides, the value at 300 K was a median 1.3 times the measured one, and 1.1 to 2.1 for eight in ten. Such cells' Young's moduli average about 14% under the measured ones, so the speeds are probably a little low.", "longitudinal_and_transverse_speeds_km_per_s": [2.11, 1.13], "at_300_k_w_per_m_k": 0.22, "at_high_temperature_w_per_m_k": 0.23}, "thermodynamics": {"method": "Our harmonic sums over the same r²SCAN+rVV10 modes of our DFT code, at constant volume.", "known_error": "They weren't checked against measurements. They leave out anharmonicity, expansion, the glass transition and the configurational entropy.", "heat_capacity_j_per_g_k": {"100 K": 0.175, "150 K": 0.192, "200 K": 0.2, "250 K": 0.203, "300 K": 0.205, "400 K": 0.207, "500 K": 0.208, "600 K": 0.209}, "vibrational_entropy_at_300_k_j_per_k_and_mole_of_atoms": 50.3, "zero_point_energy_mev_per_atom": 17.7}, "vibrations": {"method": "Our sums over the same harmonic r²SCAN+rVV10 modes and Allen–Feldman diffusivities of our DFT code, with the cells pooled. A participation ratio is 1 where all atoms share a mode's energy equally.", "known_error": "They weren't checked against measurements. In four cells of various glasses, VASP's wavenumbers agreed within about 5 cm⁻¹ (root mean square). So small a cell describes the lowest band poorly, and overstates a localised mode's participation ratio.", "columns": ["per cent of the modes", "their mean diffusivity in mm²/s", "per cent of the conductivity at 300 K", "their mean participation ratio at Γ"], "by_wavenumber_per_cm": {"0 to 20": [4.4, 0.407, 15.9, 0.44], "20 to 40": [13.8, 0.245, 30.0, 0.49], "40 to 60": [16.6, 0.169, 24.8, 0.47], "60 to 80": [16.1, 0.116, 16.4, 0.42], "80 to 100": [10.4, 0.068, 6.2, 0.29], "100 to 120": [6.1, 0.036, 1.9, 0.16], "120 to 140": [5.8, 0.032, 1.6, 0.13], "140 to 160": [8.3, 0.022, 1.5, 0.13], "160 to 180": [7.2, 0.016, 1.0, 0.1], "180 to 200": [6.4, 0.01, 0.6, 0.07], "200 to 220": [3.8, 0.005, 0.1, 0.04], "220 to 240": [0.8, 0.0, 0.0, 0.02], "240 to 260": [0.2, 0.0, 0.0, 0.02]}}, "notes_on_the_results": {"remarks": ["2 of the 6 melts showed Bragg peaks at first, and ended amorphous only when cooled again, faster."]}, "run_times": ["r²SCAN+rVV10 relaxation, perturbation theory and Allen–Feldman sums in our DFT code, 6 runs (97 to 104 atoms): 3,033 to 4,142 s each on 16 vCPUs (AMD EPYC).", "r²SCAN+rVV10 relaxation, perturbation theory with a field and Allen–Feldman sums in our DFT code (103 atoms): 4,035 s on 16 vCPUs (AMD EPYC)."]}